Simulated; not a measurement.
{"formula": "Ba5TeS4", "space_group": "C2/m", "property": "band gap", "method": {"name": "HSE06, without phonons or spin–orbit coupling, but for the values that name the coupling", "program": "dft", "known_error": "In our tests on 150 semiconductors to which it gave 1 to 4 eV, HSE06 missed the measured gap by 0.3 eV on average, and was up to about 1 eV too narrow in ionic ones."}, "notes": ["The change that spin–orbit coupling makes to the gap is from HSE06 made self-consistent with it.", "In our tests on 16 gaps under 4 eV, HSE06 with the coupling was 0.2 eV narrower than measured on average, and it can be 1 eV narrower in an ionic crystal.", "Coordinates of k are in the reciprocal axes of the conventional cell."], "values": {"band_gap_eV": 2.5, "gap_type": "indirect", "valence_top_at": "Γ", "conduction_bottom_at": "zone-boundary point k = (0.5, 0.5, 0)", "least_direct_gap_eV": 2.65, "least_direct_gap_at": "zone-boundary point k = (1, 0, 0)", "band_gap_with_spin_orbit_eV": 2.37, "least_direct_gap_with_spin_orbit_eV": 2.54}, "structure": {"cell": {"a": 15.266, "b": 4.602, "c": 11.308, "beta": 119.46}, "sites": [["Ba", "2a", 0, 0, 0], ["Ba", "4i", 0.2048, 0, 0.8124], ["Ba", "4i", 0.3913, 0, 0.6101], ["Te", "2c", 0, 0, 0.5], ["S", "4i", 0.2019, 0, 0.2937], ["S", "4i", 0.4029, 0, 0.0996]], "relaxed_in": "r²SCAN+rVV10", "starting_structure": "a calculated one from the Alexandria database"}, "ground_state": {"method": "r²SCAN+rVV10", "program": "dft", "energy_above_hull_meV_per_atom": 28, "band_gap_eV": 2.0, "band_gap_with_spin_orbit_eV": 1.89, "magnetic_order": "none"}, "run_times": {"this_property": ["HSE06 single point with band energies, 2 runs (10 atoms): 15 s (16 k-points, bands at 1 k-point) and 21 s (30 k-points, bands at 4 k-points) on 16 vCPUs (AMD EPYC).", "HSE06+SOC single point with band energies (10 atoms, 16 k-points, bands at 1 k-point): 89 s on 16 vCPUs (AMD EPYC).", "Together these used 33 vCPU-minutes."]}}